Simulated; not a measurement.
{"material": "amorphous HfSiO₄", "defect": "Ce in place of Si", "method": "These results are calculated by density functional theory, in the hybrid HSE06 unless a key names another functional. The film is modelled by 6 periodic cells, with no surface, which were chosen from 8 for a low energy, a wide gap and few dangling bonds. First the learned potential PET-MAD-S 1.6 quenched them from the melt at about 70 K/ps, with springs to keep hot anions from pairing. r²SCAN then aged each by keeping whichever of over 100 local disturbances lowered it, and r²SCAN+rVV10 relaxed it to zero stress. Plain r²SCAN then relaxed its atoms once more. Each site is a random Si atom of a cell. The film only relaxes about the defect, and isn't melted or annealed with it, so an impurity that was there during growth may be bonded otherwise. Our plane-wave PAW DFT code relaxed each charge at fixed volume and spin, first in r²SCAN (500 eV) from distorted starts and from the neighbouring charges' structures, and then in HSE06 (450 eV) from the best of those, at Γ. Spin–orbit coupling and zero-point motion are left out. Charged cells have Kumagai and Oba's correction, and vertical levels that of Gake et al., both in our own code, with the film's dielectric constants from perturbation theory in r²SCAN, at Γ in one to three of its cells.", "known_error": "In our tests, mostly on vacancies, H and main-group guests in oxides and nitrides, a site's thermodynamic level in HSE06 moved by 0.05 eV in VASP at the same structures (root mean square), by 0.2 in a cell four times as large, and by 0.2 with 60% more starts, which moved a mean of six sites by 0.1. Most hardly moved, and a few by 1 eV or more. Those starts moved HSE06's vertical levels by 0.4 eV, and formation energies in both HSE06 and r²SCAN by 0.2, apart from two sites in Si₃N₄. Where we compared them, HSE06's gaps of such cells lay from about 1.5 eV under measured ones (SiO₂ and AlN) to about 1 over (Nb₂O₅), so whether a level near an edge is in a real film's gap isn't settled.", "check_against_measurements": "In HSE06, eleven vertical levels in amorphous oxides were 0.9 eV from measured absorption, photoemission and detrapping energies (root mean square), which misses our bar of 0.6, though an absorption also has the attraction that these leave out. The error in a change was 1.2 eV, against 2.1 for predicting none. HSE06's thermodynamic levels in two silicate glasses failed against redox potentials in melts: under 80% of pairs were in order, and changes were worse than predicting none. A melt compensates each charge and these cells don't, and the errors follow the defect's charge, by about 1 eV for each unit.", "definitions": "A level is the Fermi level at which two relaxed charges are equal in energy, whatever barrier lies between them. A vertical level keeps the atoms of its first charge, and has no attraction between electron and hole. Each method's edges are its own highest filled and lowest empty levels of the same cell with nothing added. They can be tail states, and they and the film's own traps can lie on the miscoordinated atoms that a fast quench leaves. U is the level at which a charge gains an electron less that at which it loses one. It is given only at sites where every carrier is on or beside the defect, and the spin on the Ce changes in both steps with no bond between anions made or broken, so its mean needn't be the difference of the mean levels. A carrier counts as spread if under about half of it lies in a sphere of 15 atoms' volume. So small a cell can't hold a shallow, hydrogen-like state. A state with no unpaired electron is spin-restricted. Each method has its own state of each charge, which is the lowest that it found, except that one with a spread carrier has to be 0.7 eV lower to count, and one with a carrier trapped elsewhere 0.5 eV. Charges that weren't tried can be lower, as the film itself can trap further carriers. A bond is any contact within 0.45 Å of the covalent radii's sum that no third atom bridges at over 80°. Formation energies have the Fermi level at the method's own valence edge, and exchange atoms with fcc Ce and Si. They leave out what the glass itself gained, where undoing the defect shows a gain. If the Ce held all the change, its formal valence would be the charge plus 4. An atom's spin or share is that in its Voronoi cell.", "charges_tried": ["+1", "0", "−1"], "site": "3 of 6", "place_angstrom": [9.3, 4.13, 7.3], "bonds_of_the_Si_that_was_there_in_r2scan": "O at 1.62, O at 1.62, O at 1.63, O at 1.66 Å", "the_host_cells_atoms_by_number_of_bonds_in_r2scan": {"Hf": {"5": 3, "6": 9, "7": 6}, "O": {"2": 35, "3": 35, "4": 2}, "Si": {"4": 18}}, "structure_before_relaxing_made_from_the_r2scan_host": {"lattice_angstrom": [[11.518, -0.113, 0.34], [-0.113, 11.461, 0.199], [0.34, 0.199, 11.289]], "positions_angstrom": {"Hf1": [7.66, 9.2, 2.18], "Hf2": [6.88, 6.23, 3.73], "Hf3": [9.66, 10.24, 7.6], "Hf4": [7.88, 3.55, 4.8], "Hf5": [10.28, 5.76, 9.98], "Hf6": [1.87, 8.16, 2.47], "Hf7": [10.61, 1.58, 5.61], "Hf8": [9.3, 8.92, 10.45], "Hf9": [7.27, 6.75, 11.38], "Hf10": [7.3, 0.22, 5.04], "Hf11": [2.53, 3.62, 5.85], "Hf12": [1.2, 1.51, 1.29], "Hf13": [2.42, 6.29, 8.42], "Hf14": [11.29, 7.45, 7.28], "Hf15": [5.84, 5.38, 6.86], "Hf16": [1.48, 0.86, 7.5], "Hf17": [9.59, 0.59, 2.69], "Hf18": [4.98, 1.98, 6.75], "O19": [6.54, 9.59, 6.0], "O20": [5.34, 0.03, 6.17], "O21": [5.98, 5.49, 8.83], "O22": [7.21, 1.67, 10.68], "O23": [5.86, 9.75, 2.57], "O24": [10.62, 7.07, 11.47], "O25": [10.53, 7.1, 2.91], "O26": [0.44, 6.56, 8.76], "O27": [6.72, 6.99, 5.91], "O28": [11.37, 9.42, 6.47], "O29": [9.76, 3.47, 5.84], "O30": [6.53, 2.09, 5.36], "O31": [7.47, 4.14, 2.76], "O32": [2.27, 10.68, 8.38], "O33": [4.5, 3.94, 6.6], "O34": [4.78, 9.69, 8.24], "O35": [9.92, 5.5, 7.9], "O36": [4.1, 11.14, 3.84], "O37": [10.92, 6.75, 5.5], "O38": [9.6, 9.0, 1.24], "O39": [0.94, 3.48, 1.36], "O40": [8.79, 10.44, 9.35], "O41": [4.07, 6.64, 6.83], "O42": [8.59, 7.06, 9.86], "O43": [3.47, 5.2, 9.66], "O44": [3.64, 10.18, 10.57], "O45": [4.86, 0.98, 9.79], "O46": [3.94, 9.11, 5.83], "O47": [4.98, 6.28, 3.23], "O48": [0.95, 9.36, 3.75], "O49": [2.9, 8.11, 9.14], "O50": [2.88, 7.24, 4.4], "O51": [5.47, 6.03, 11.29], "O52": [6.28, 4.71, 4.91], "O53": [9.72, 2.86, 8.24], "O54": [4.51, 0.02, 1.01], "O55": [0.67, 8.42, 0.95], "O56": [7.76, 8.18, 4.07], "O57": [0.88, 2.35, 5.79], "O58": [3.36, 9.27, 2.07], "O59": [7.47, 6.99, 1.95], "O60": [11.11, 0.34, 1.5], "O61": [1.78, 7.71, 6.72], "O62": [3.01, 4.6, 4.2], "O63": [3.63, 1.87, 4.95], "O64": [3.06, 2.02, 7.4], "O65": [8.87, 5.54, 4.36], "O66": [5.37, 3.51, 10.48], "O67": [1.83, 4.95, 7.04], "O68": [8.08, 4.77, 0.2], "O69": [8.18, 10.69, 3.71], "O70": [2.5, 6.3, 2.16], "O71": [0.56, 1.94, 8.87], "O72": [9.82, 1.42, 10.4], "O73": [8.67, 0.18, 6.36], "O74": [10.49, 8.63, 8.75], "O75": [10.81, 3.91, 10.33], "O76": [2.63, 1.03, 11.13], "O77": [8.84, 8.62, 6.59], "O78": [10.95, 2.26, 3.45], "O79": [10.83, 11.32, 4.65], "O80": [7.52, 8.84, 11.43], "O81": [8.19, 11.25, 1.25], "O82": [11.07, 0.33, 7.19], "O83": [8.67, 1.66, 4.22], "O84": [1.79, 11.28, 5.4], "O85": [9.98, 4.26, 1.9], "O86": [8.54, 2.22, 1.32], "O87": [6.26, 2.34, 8.23], "O88": [11.47, 4.84, 3.86], "O89": [7.74, 4.32, 6.9], "O90": [2.12, 1.01, 2.9], "Si91": [3.19, 7.68, 5.93], "Si92": [7.57, 8.34, 5.68], "Si93": [10.4, 6.05, 4.17], "Si94": [11.27, 3.71, 2.73], "Si95": [10.69, 7.78, 1.45], "Si96": [8.47, 3.89, 1.51], "Si97": [5.95, 2.17, 9.79], "Si98": [3.33, 9.64, 9.08], "Si99": [4.42, 10.41, 2.42], "Si100": [5.05, 9.92, 6.68], "Si101": [5.02, 5.05, 10.07], "Si102": [3.41, 5.94, 3.43], "Si103": [0.46, 10.37, 4.87], "Si104": [4.0, 0.22, 10.91], "Si105": [8.57, 1.3, 11.39], "Si106": [2.99, 0.63, 4.18], "Si107": [10.66, 2.5, 9.55], "Ce108": [9.3, 4.13, 7.3]}}, "gap_in_hse06_ev": 6.04, "gap_in_r2scan_ev": 4.88, "levels": [{"charges": "+1/0", "above_valence_edge_in_hse06_ev": 0.89, "below_conduction_edge_in_hse06_ev": 5.15, "above_valence_edge_in_r2scan_ev": 0.16, "notes_on_hse06": ["Here a carrier lies mainly on the film's atoms beyond the defect's first neighbours at charge +1, in a trap that the film has anyway or that the defect made."]}, {"charges": "0/−1", "above_valence_edge_in_hse06_ev": 3.29, "below_conduction_edge_in_hse06_ev": 2.75, "above_valence_edge_in_r2scan_ev": 2.94}], "vertical_levels": [{"from_charge": "0", "to_charge": "−1", "above_valence_edge_in_hse06_ev": 4.61, "below_conduction_edge_in_hse06_ev": 1.43}, {"from_charge": "−1", "to_charge": "0", "above_valence_edge_in_hse06_ev": 2.03, "below_conduction_edge_in_hse06_ev": 4.01}], "states_in_hse06": [{"charge": "+1", "unpaired_electrons": 1, "carriers": "some trapped elsewhere in the film", "lowest_of_the_charges_tried_at_fermi_levels": "below 0.89 eV", "formation_energy_in_r2scan_ev": -1.65, "correction_included_in_hse06_ev": 0.39, "bonds_of_the_added_Ce": "O at 1.95, O at 2.16, O at 2.23, O at 2.37, O at 2.54, O at 2.75, O at 2.81 Å", "atoms_with_most_spin": [{"atom": "O26", "spin": 0.84, "from_the_added_atom_angstrom": 4.3, "bonds": "Hf at 2.20, Hf at 2.20, Hf at 2.34 Å"}], "other_minima": [{"uncorrected_energy_over_this_in_hse06_ev": 0.33, "unpaired_electrons": 1}], "unpaired_electrons_tried_in_either_method": [1], "starts": {"HSE06": 4, "r²SCAN": 11}, "largest_force_ev_per_angstrom": 0.024, "relaxed_positions_of_atoms_that_moved_over_0.15_angstrom": {"Hf1": [7.77, 9.1, 2.26], "Hf2": [6.96, 6.09, 3.84], "Hf3": [9.49, 10.27, 7.45], "Hf4": [7.62, 3.0, 4.18], "Hf5": [10.27, 5.86, 10.15], "Hf6": [2.15, 8.26, 2.46], "Hf7": [10.56, 1.62, 5.8], "Hf8": [9.19, 9.27, 10.41], "Hf9": [7.26, 6.92, 11.42], "Hf10": [7.14, -0.09, 4.63], "Hf12": [1.31, 1.56, 1.15], "Hf13": [2.77, 6.15, 8.58], "Hf14": [11.33, 7.64, 7.37], "Hf15": [5.71, 5.31, 6.91], "Hf17": [9.78, 0.41, 2.61], "Hf18": [4.96, 1.88, 6.61], "O19": [6.53, 9.46, 6.09], "O21": [4.91, 5.5, 8.75], "O22": [7.26, 1.73, 10.52], "O23": [6.17, 10.25, 3.01], "O24": [11.02, 6.86, 11.65], "O25": [10.74, 7.19, 3.02], "O26": [0.65, 6.63, 8.91], "O27": [6.75, 6.84, 5.97], "O28": [11.28, 9.44, 6.31], "O29": [9.11, 3.0, 5.43], "O30": [6.36, 1.78, 5.05], "O31": [7.39, 4.23, 2.53], "O33": [4.52, 3.85, 6.34], "O35": [10.14, 6.1, 8.13], "O37": [10.96, 6.58, 5.68], "O38": [9.63, 8.84, 1.21], "O39": [0.81, 3.45, 1.44], "O40": [8.43, 10.44, 9.08], "O42": [8.71, 7.35, 10.07], "O43": [3.11, 5.14, 10.3], "O45": [5.01, 0.87, 9.7], "O47": [5.0, 5.96, 3.62], "O48": [1.15, 9.47, 3.71], "O51": [5.58, 5.96, 11.21], "O52": [6.83, 4.5, 5.24], "O53": [10.17, 2.86, 7.66], "O54": [4.72, -0.05, 0.98], "O55": [0.81, 8.55, 1.05], "O56": [7.6, 8.1, 4.13], "O58": [3.85, 9.14, 2.19], "O60": [11.25, 0.39, 1.34], "O62": [2.75, 4.63, 4.27], "O65": [8.97, 5.68, 4.41], "O67": [1.95, 4.86, 7.32], "O68": [8.17, 5.0, 0.09], "O69": [8.68, 10.3, 3.59], "O70": [2.71, 6.36, 2.17], "O72": [9.77, 1.49, 9.97], "O73": [8.65, 0.1, 5.92], "O74": [10.53, 8.94, 8.83], "O75": [10.69, 3.95, 10.0], "O76": [2.89, 1.1, 11.12], "O78": [10.54, 2.27, 3.43], "O79": [10.93, 11.44, 4.63], "O80": [7.46, 8.99, 11.57], "O81": [8.45, 11.33, 0.98], "O83": [8.0, 1.22, 3.32], "O86": [8.6, 2.42, 0.95], "O87": [6.18, 2.43, 8.1], "O89": [7.49, 4.98, 7.87], "Si94": [11.1, 3.66, 2.75], "Si95": [10.88, 7.77, 1.49], "Si96": [8.48, 3.99, 1.31], "Si99": [4.63, 10.5, 2.51], "Si101": [4.71, 4.95, 10.29], "Si104": [4.18, 0.18, 10.89], "Si105": [8.69, 1.41, 11.16], "Si107": [10.73, 2.55, 9.18], "Ce108": [9.09, 4.78, 6.78]}}, {"charge": "0", "unpaired_electrons": 0, "lowest_of_the_charges_tried_at_fermi_levels": "above 0.89 eV and below 3.29 eV", "formation_energy_in_r2scan_ev": -1.49, "bonds_of_the_added_Ce": "O at 1.95, O at 2.11, O at 2.28, O at 2.42, O at 2.55, O at 2.74, O at 2.77, O at 3.04 Å", "other_minima": [{"uncorrected_energy_over_this_in_hse06_ev": 0.33, "unpaired_electrons": 0}], "unpaired_electrons_tried_in_either_method": [0], "starts": {"HSE06": 4, "r²SCAN": 13}, "largest_force_ev_per_angstrom": 0.037, "relaxed_positions_of_atoms_that_moved_over_0.15_angstrom": {"Hf1": [7.72, 9.06, 2.26], "Hf2": [6.96, 6.06, 3.83], "Hf3": [9.49, 10.26, 7.45], "Hf4": [7.62, 2.99, 4.16], "Hf5": [10.4, 5.9, 10.11], "Hf6": [2.11, 8.25, 2.45], "Hf7": [10.54, 1.64, 5.81], "Hf8": [9.15, 9.36, 10.45], "Hf10": [7.15, -0.11, 4.61], "Hf12": [1.28, 1.56, 1.15], "Hf13": [2.57, 6.19, 8.63], "Hf14": [11.31, 7.57, 7.49], "Hf15": [5.63, 5.31, 6.89], "Hf17": [9.8, 0.37, 2.64], "Hf18": [4.96, 1.86, 6.56], "O19": [6.48, 9.41, 6.05], "O20": [5.33, -0.1, 6.05], "O21": [4.81, 5.49, 8.69], "O22": [7.25, 1.76, 10.49], "O23": [6.14, 10.23, 3.01], "O24": [10.99, 6.72, 11.8], "O25": [10.79, 7.19, 3.11], "O26": [0.58, 6.68, 8.87], "O27": [6.83, 6.78, 6.0], "O29": [9.1, 3.01, 5.41], "O30": [6.35, 1.76, 4.99], "O31": [7.34, 4.19, 2.5], "O33": [4.52, 3.81, 6.28], "O35": [9.9, 6.18, 8.12], "O36": [3.94, 11.18, 3.79], "O37": [10.94, 6.5, 5.76], "O38": [9.6, 8.78, 1.26], "O39": [0.77, 3.44, 1.43], "O40": [8.37, 10.44, 9.06], "O41": [4.08, 6.66, 6.64], "O42": [8.79, 7.4, 10.15], "O43": [3.06, 5.18, 10.32], "O45": [5.0, 0.88, 9.72], "O47": [4.99, 5.99, 3.62], "O48": [1.14, 9.47, 3.71], "O49": [3.03, 8.06, 9.19], "O51": [5.59, 5.97, 11.12], "O52": [6.8, 4.48, 5.2], "O53": [10.17, 2.86, 7.63], "O54": [4.7, -0.05, 0.98], "O55": [0.76, 8.52, 1.04], "O56": [7.57, 8.07, 4.12], "O58": [3.82, 9.12, 2.15], "O59": [7.34, 6.95, 2.01], "O60": [11.23, 0.37, 1.32], "O62": [2.75, 4.63, 4.24], "O64": [3.1, 1.87, 7.32], "O65": [8.97, 5.67, 4.39], "O66": [5.24, 3.46, 10.36], "O67": [2.02, 4.81, 7.29], "O68": [8.16, 4.97, 0.07], "O69": [8.64, 10.28, 3.57], "O70": [2.7, 6.36, 2.15], "O72": [9.76, 1.51, 9.93], "O73": [8.64, 0.09, 5.91], "O74": [10.5, 9.0, 8.86], "O75": [10.71, 3.97, 9.95], "O76": [2.87, 1.1, 11.13], "O78": [10.59, 2.21, 3.46], "O80": [7.42, 8.98, 11.58], "O81": [8.45, 11.26, 0.86], "O83": [8.03, 1.2, 3.29], "O85": [9.86, 4.31, 1.98], "O86": [8.6, 2.38, 0.93], "O87": [6.16, 2.37, 8.06], "O88": [11.4, 4.72, 3.94], "O89": [7.38, 4.9, 7.86], "O90": [1.98, 1.06, 2.87], "Si92": [7.53, 8.19, 5.75], "Si93": [10.54, 6.08, 4.26], "Si94": [11.09, 3.63, 2.78], "Si95": [10.85, 7.71, 1.54], "Si96": [8.46, 3.96, 1.29], "Si99": [4.6, 10.47, 2.5], "Si101": [4.66, 4.98, 10.23], "Si104": [4.16, 0.19, 10.9], "Si105": [8.68, 1.39, 11.11], "Si107": [10.74, 2.56, 9.15], "Ce108": [9.01, 4.81, 6.79]}}, {"charge": "−1", "unpaired_electrons": 1, "carriers": "on or beside the defect", "lowest_of_the_charges_tried_at_fermi_levels": "above 3.29 eV", "formation_energy_in_r2scan_ev": 1.45, "correction_included_in_hse06_ev": -0.04, "bonds_of_the_added_Ce": "O at 2.12, O at 2.22, O at 2.37, O at 2.48, O at 2.64, O at 2.75, O at 2.89, O at 3.04 Å", "atoms_with_most_spin": [{"atom": "Ce108", "spin": 0.99}], "other_minima": [{"uncorrected_energy_over_this_in_hse06_ev": 0.12, "unpaired_electrons": 1}], "unpaired_electrons_tried_in_either_method": [1], "starts": {"HSE06": 2, "r²SCAN": 10}, "largest_force_ev_per_angstrom": 0.033, "relaxed_positions_of_atoms_that_moved_over_0.15_angstrom": {"Hf1": [7.72, 9.06, 2.25], "Hf2": [6.97, 6.06, 3.83], "Hf3": [9.49, 10.27, 7.46], "Hf4": [7.61, 3.0, 4.14], "Hf5": [10.39, 5.92, 10.06], "Hf6": [2.08, 8.26, 2.45], "Hf7": [10.55, 1.64, 5.81], "Hf8": [9.15, 9.37, 10.45], "Hf10": [7.15, -0.1, 4.61], "Hf13": [2.58, 6.21, 8.63], "Hf14": [11.32, 7.59, 7.49], "Hf15": [5.67, 5.33, 6.93], "Hf17": [9.79, 0.38, 2.63], "Hf18": [4.97, 1.87, 6.56], "O19": [6.47, 9.41, 6.05], "O20": [5.33, -0.09, 6.05], "O21": [4.71, 5.53, 8.69], "O22": [7.24, 1.78, 10.52], "O23": [6.12, 10.23, 3.01], "O24": [10.97, 6.77, 11.77], "O25": [10.86, 7.21, 3.08], "O26": [0.59, 6.7, 8.89], "O27": [6.84, 6.78, 5.97], "O29": [9.13, 2.96, 5.31], "O30": [6.35, 1.76, 4.99], "O31": [7.36, 4.21, 2.48], "O33": [4.53, 3.81, 6.32], "O35": [9.92, 6.3, 8.15], "O36": [3.93, 11.18, 3.8], "O37": [11.0, 6.56, 5.72], "O38": [9.6, 8.81, 1.27], "O40": [8.35, 10.45, 9.06], "O41": [4.1, 6.7, 6.64], "O42": [8.77, 7.43, 10.15], "O43": [3.03, 5.19, 10.35], "O45": [4.99, 0.9, 9.75], "O47": [4.99, 6.02, 3.58], "O48": [1.13, 9.5, 3.7], "O49": [3.03, 8.08, 9.22], "O51": [5.58, 5.98, 11.11], "O52": [6.79, 4.48, 5.17], "O53": [10.15, 2.76, 7.61], "O54": [4.69, -0.04, 1.0], "O55": [0.77, 8.55, 1.01], "O56": [7.55, 8.09, 4.11], "O58": [3.79, 9.13, 2.16], "O60": [11.22, 0.35, 1.3], "O62": [2.77, 4.65, 4.25], "O64": [3.11, 1.87, 7.32], "O65": [8.99, 5.74, 4.34], "O66": [5.23, 3.48, 10.33], "O67": [2.01, 4.83, 7.29], "O68": [8.16, 4.98, 0.06], "O69": [8.64, 10.29, 3.57], "O70": [2.68, 6.37, 2.16], "O72": [9.76, 1.5, 9.95], "O73": [8.63, 0.09, 5.91], "O74": [10.5, 9.04, 8.87], "O75": [10.67, 3.97, 9.88], "O76": [2.86, 1.12, 11.17], "O78": [10.65, 2.21, 3.37], "O80": [7.4, 9.0, 11.58], "O81": [8.43, 11.29, 0.88], "O83": [8.01, 1.2, 3.27], "O86": [8.61, 2.41, 0.93], "O87": [6.19, 2.31, 8.07], "O88": [11.4, 4.73, 3.93], "O89": [7.23, 4.95, 7.99], "O90": [1.97, 1.07, 2.88], "Si92": [7.52, 8.2, 5.74], "Si93": [10.56, 6.11, 4.25], "Si94": [11.11, 3.66, 2.75], "Si95": [10.85, 7.74, 1.51], "Si96": [8.47, 3.98, 1.28], "Si99": [4.58, 10.47, 2.51], "Si101": [4.63, 5.0, 10.22], "Si104": [4.15, 0.21, 10.92], "Si105": [8.67, 1.41, 11.12], "Si107": [10.72, 2.54, 9.13], "Ce108": [8.99, 4.8, 6.8]}}]}